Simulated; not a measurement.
{"formula": "YAcF6", "space_group": "P4_2/m", "property": "band gap", "method": {"name": "HSE06, without phonons or spin–orbit coupling, but for the values that name the coupling", "program": "dft"}, "notes": ["The change that spin–orbit coupling makes to the gap is from HSE06 made self-consistent with it."], "structure": {"cell": {"a": 5.489, "c": 8.059}, "sites": [["Y", "2e", 0, 0, 0.25], ["Ac", "2b", 0.5, 0.5, 0], ["F", "4j", 0.1355, 0.191, 0], ["F", "8k", 0.2208, 0.3229, 0.3046]], "relaxed_in": "r²SCAN", "starting_structure": "a calculated one from the Alexandria database"}, "values": {"band_gap_eV": 9.19, "gap_type": "indirect, but nearly direct", "valence_top_at": "Z", "conduction_bottom_at": "Γ", "least_direct_gap_eV": 9.21, "least_direct_gap_at": "Γ", "band_gap_with_spin_orbit_eV": 9.06, "gap_type_with_spin_orbit": "direct, or nearly so", "least_direct_gap_with_spin_orbit_eV": 9.06}, "ground_state": {"method": "r²SCAN", "program": "dft", "energy_above_hull_meV_per_atom": 98, "band_gap_eV": 7.88, "band_gap_with_spin_orbit_eV": 7.77, "magnetic_order": "none"}, "notes_on_the_results": {"on_the_method": {"known_error": "In our tests on 19 halides to which it gave over 6 eV, HSE06 was 2 eV narrower than the measured gap on average."}}, "run_times": {"this_property": ["HSE06 single point (16 atoms, 32 k-points): 7 s on 16 vCPUs (AMD EPYC).", "HSE06 single point with band energies (16 atoms, 18 k-points, bands at 1 k-point): 7 s on 16 vCPUs (AMD EPYC).", "HSE06+SOC single point with band energies (16 atoms, 18 k-points, bands at 1 k-point): 2.8 min on 32 vCPUs (AMD EPYC).", "Together these used 93 vCPU-minutes."]}}